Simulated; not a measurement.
{"formula": "NdRu3B2", "space_group": "P6/mmm", "property": "optical response and colour of a metal", "method": {"name": "r²SCAN", "program": "our DFT code", "known_error": "In our tests on 21 metals, its reflectance near 633 nm missed the measured one by 4 percentage points in the median, but by 19 to 28 in copper, TiN and AuAl₂, and in an earlier test by 38 in VN."}, "notes": ["The spectrum is that of independent particles, without local fields or spin–orbit coupling. The free electrons' damping isn't calculated, but taken as 0.1 eV. The transitions between bands are smeared by 0.1 eV, and their lifetimes, which would smooth peaks and dips, are left out.", "A reflectance is a flat surface's at normal incidence, and the colour is that of its mirror reflection in daylight. They and ε are means over polarisations. The film is free-standing and has that mean ε, and the sunlight is AM1.5G. The sphere is far smaller than the wavelength, and a value for a range is a mean over photon energy. The dip is the lowest clear local minimum from 390 to 750 nm, and its place is only rough.", "The 4f electrons of Nd are held in the core, so every transition from or to them is missing.", "The lowest plasmon is taken as the first energy at which ε₁ rises through zero with an ε₂ under 2, or under 5 if that zero is sharp. The strongest peak of energy loss can lie far higher. Over 8 eV ε₁ often grazes zero, so the plasmon can be many eV wide, and another zero could have counted. Its energy hasn't been tested against measurement.", "The remaining notes are on the crystal's structure and ground state.", "Nd is calculated as trivalent, with its 4f electrons held in the core, so their moment and levels are left out. Its PAW file is pslibrary's, regenerated with an added f projector that was set by agreement with VASP."], "structure": {"cell": {"a": 5.538, "c": 3.029}, "sites": [["Nd", "1a", 0, 0, 0], ["Ru", "3g", 0.5, 0, 0.5], ["B", "2c", "1/3", "2/3", 0]], "relaxed_in": "r²SCAN", "starting_structure": "a measured one from the Crystallography Open Database"}, "values": {"unscreened_plasma_energy_of_free_electrons_eV": 4.55, "least_unscreened_plasma_energy_over_polarisations_eV": 4.09, "polarisation_of_plasmon_and_onset": "along c", "lowest_plasmon_eV": 15.24, "interband_onset_eV": null, "reflectance_percent": {"450 nm": 44, "550 nm": 43, "633 nm": 56, "650 nm": 58}, "permittivity_at_633_nm": {"ε1": -1.2, "ε2": 15}, "dip_in_reflectance": {"wavelength_nm": 520, "reflectance_percent": 42}, "interband_ε2": {"0.5 eV": 55, "0.75 eV": 58, "1 eV": 56, "1.25 eV": 39, "1.5 eV": 19, "2 eV": 14, "3 eV": 16, "5 eV": 6.7}, "plasmonic_quality_−ε1/ε2_at_633_nm": 0.08, "colour_CIELAB": {"L*": 73, "a*": 8, "b*": 1, "C*": 8}, "sunlight_absorbed_by_an_opaque_piece_percent": 39, "daylight_through_a_10_nm_film_percent": 33, "width_of_hyperbolic_range_eV": 0.0, "absorption_of_a_small_sphere_in_water_um2_per_um3": {"400 to 700 nm": 16, "700 to 1350 nm": 5.1}, "mean_interband_ε2_from_800_to_2500_nm": 46}, "ground_state": {"method": "r²SCAN", "program": "our DFT code", "energy_above_hull_meV_per_atom": 40, "magnetic_order_without_4f_moments": "none"}, "notes_on_the_results": {"notes": ["The free electrons' plasma energy is 4.55 eV (4.1 across c and 5.3 along c). The plasmon is given for light polarised along c, where the crystal conducts best. That polarisation's ε₁ first rises through zero at 1.62 eV, but with an ε₂ of 7.0 that is too damped to count as a plasmon. The lowest zero that is sharp, or has little loss, is the plasmon at 15.24 eV.", "Up to 8 eV, the mean ε₂ of the transitions between bands has a local peak of 17 at 3.6 eV. For light polarised along c, the ε₂ of the transitions between bands is already over 1 at 0.3 eV, the lowest energy that is looked at, so no onset is given. A clear window, in which it stays under 1 just above the plasmon, is looked for only where the plasmon lies under 5 eV.", "At 633 nm, by axis, ε is −5.7 + 10i across c and 7.7 + 24i along c. Depending on the polarisation, it reflects 57% across c and 53% along c, a contrast of 4 points.", "Between 0.5 and 5 eV, a small sphere of it in water absorbs with its most prominent peak at 2.08 eV, where its cross-section for each volume is 19 μm² per μm³ and ε is −2.1 + 9.5i for the polarisation that absorbs most. By 5 eV that cross-section has risen further, to 73. The sphere's plasmon needs ε₁ near −3.5 and a small ε₂.", "From 7.02 eV to 7.93 eV, ε₁ is negative for one polarisation and positive for another, and that is the widest of several such stretches. But to count as hyperbolic it has to be larger in size than ε₂ in both, and no such range is 0.05 eV wide. Within that stretch it comes nearest at 7.56 eV, where ε is 1.2 + 6.9i across c and −3.1 + 10i along c."]}, "run_times": {"this_property": ["Our DFT code, r²SCAN single point with independent-particle optics (6 atoms, 896 k-points, 46 empty bands): 5.8 min on 4 vCPUs (AMD EPYC)."]}}